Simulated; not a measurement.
{"formula": "CsPbPaS4", "space_group": "Imma", "property": "relaxed structure and formation energy", "method": {"name": "r²SCAN+rVV10", "program": "dft", "known_error": "On compounds of Pa to Cm in our tests, with or without rVV10, it missed over 50 measured formation enthalpies by 0.07 to 0.08 eV per atom and 147 volumes by 2.2% on average. Its competing phases and elements may have used any of our builds. Put on one zero, their energies agreed within 0.13 meV per atom in nine of ten, but about one magnetic run in fifty ended in another state."}, "notes": ["The values with spin–orbit coupling rest on a further run, with no atom moved. All the others leave it out. With Pa to Cm we haven't tested the coupling's effect on the formation energy against measurement, and it can differ much between functionals and between programs.", "The hull is built from a list of measured and predicted phases of these elements, in the same method. Most of those were relaxed by a learned potential and then loosely by DFT, which in a few left the potential's cell as it was.", "In our tests the cohesive energies of Th to Cm missed by up to 1 eV per atom.", "Without spin–orbit coupling, which lowers free atoms of Tl, Pb, Bi and Po, the cohesive energy is too high.", "A label such as S1 counts that element's sites, in the structure's order.", "The formation energy is relative to bcc Cs, fcc Pb, tetragonal Pa and orthorhombic S₈.", "Our list of phases has no other structure of this formula, so none was compared.", "Few compounds of Pa have been made, so a missing competing phase is likelier than usual.", "Protactinium has no stable isotope, so this crystal is radioactive.", "Without spin–orbit coupling, the gap in r²SCAN+rVV10 of a compound of Pb, Bi or Po can be far wider than the real one, as it is in PbTe and Bi₂Te₃.", "With spin–orbit coupling a gap in r²SCAN+rVV10 is usually too narrow, so it needn't be nearer the real one than the gap without."], "structure": {"cell": {"a": 8.354, "b": 9.903, "c": 10.695}, "sites": [["Cs", "4e", 0, 0.25, 0.6961], ["Pb", "4a", 0, 0, 0], ["Pa", "4c", 0.25, 0.25, 0.25], ["S", "8h", 0, 0.0785, 0.2665], ["S", "8i", 0.2102, 0.25, 0.0113]], "relaxed_in": "r²SCAN+rVV10", "before_relaxation": {"source": "a calculated one from the Alexandria database", "space_group": "Imma", "cell": {"a": 8.448, "b": 9.884, "c": 11.04}, "sites": [["Cs", "4e", 0, 0.25, 0.6827], ["Pb", "4a", 0, 0, 0], ["Pa", "4c", 0.25, 0.25, 0.25], ["S", "8h", 0, 0.0786, 0.2612], ["S", "8i", 0.2117, 0.25, 0.0177]]}}, "values": {"formation_energy_eV_per_atom": -1.408, "energy_above_hull_meV_per_atom": 103, "cohesive_energy_eV_per_atom": 4.7, "band_gap_eV": 1.65, "gap_is_direct": false, "least_direct_gap_eV": 1.68, "density_g_per_cm3": 5.25, "volume_Å3_per_atom": 31.6, "magnetic_order": "none", "formation_energy_with_spin_orbit_eV_per_atom": -1.38, "band_gap_with_spin_orbit_eV": 1.31, "least_direct_gap_with_spin_orbit_eV": 1.41, "dimensions_of_bonding": 3, "is_polar": false, "nearest_neighbours_Å": {"Pa–S": 2.57, "Pb–S": 2.95, "Cs–S": 3.28}, "neighbours": {"Cs": "6 S (4 at 3.28 and 2 at 3.80 Å) [CsS₆ octahedron, uneven bonds, angles 55 to 105°]", "Pb": "6 S (2 at 2.95 and 4 at 3.04 Å)", "Pa": "6 S (2 at 2.57 and 4 at 2.70 Å) [PaS₆ octahedron, angles 78 to 102°]", "S1": "2 Pa at 2.70 Å, 1 Pb at 2.95 Å and 1 Cs at 3.28 Å", "S2": "1 Pa at 2.57 Å, 2 Pb at 3.04 Å and 2 Cs at 3.28 and 3.80 Å"}, "lowest_mixture_of_other_formulas": [{"formula": "CsPaS3", "space_group": "Pm-3m", "share_of_atoms": 0.714, "formation_energy_eV_per_atom": -1.846, "structure_is_from": "Alexandria"}, {"formula": "PbS", "space_group": "Fm-3m", "share_of_atoms": 0.286, "formation_energy_eV_per_atom": -0.671, "structure_is_from": "the Materials Project"}], "energy_above_that_mixture_meV_per_atom": 103}, "notes_on_the_results": {"notes": ["DFT reaches this structure both by itself and after a learned potential has taken the relaxation's first steps. No distortion of lower symmetry was looked for, except any that an order of spins or orbitals brings, so the crystal may be unstable against one.", "Through its 6 S, Pb shares edges with 2 Pb and 4 Pa. Through its 6 S, Pa shares edges with 4 Pb and 2 Pa. That count leaves out Cs.", "No moments survive from a start with parallel spins.", "The band gap is indirect, from the zone-boundary point k = (0, 0, 1) to Γ. The least direct gap lies at the zone-boundary point k = (0, 0, 1). Here k is in the reciprocal axes of the conventional cell."]}, "run_times": {"relaxation_and_ground_state": ["The learned potential PET-MAD, first guess at the structure, which DFT may not use (14 atoms): 11 s on 4 vCPUs (Intel Xeon).", "r²SCAN+rVV10 single point, 4 runs (14 atoms): from 15 s (16 k-points) to 33 s (3×3×3 k-mesh, spin-polarised) on 4 vCPUs (Intel Xeon), summing to 1.7 min.", "r²SCAN+rVV10 relaxation (14 atoms, 3×3×3 k-mesh, 6 steps): 10 s on 16 vCPUs (Intel Xeon).", "r²SCAN+rVV10 relaxation (14 atoms, 16 k-points, 4 steps): 23 s on 4 vCPUs (Intel Xeon).", "r²SCAN+rVV10 single point with band energies, 2 runs (14 atoms, 3×3×3 k-mesh): 8 s (bands at 21 k-points) and 11 s (bands at 55 k-points) on 16 vCPUs (Intel Xeon).", "r²SCAN+rVV10 single point with band energies (14 atoms, 3×3×3 k-mesh, bands at 17 k-points): 26 s on 4 vCPUs (Intel Xeon).", "r²SCAN+rVV10+SOC single point with band energies, 2 runs (14 atoms, 16 k-points): 14 s (with a search for the band edges over many further k-points) and 17 s (bands at 10 k-points) on 16 vCPUs (Intel Xeon).", "Together these used 27 vCPU-minutes."]}}